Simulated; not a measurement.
{"series": "interstitial O in a stack of amorphous HfO₂ on monolayer WS₂, by its depth at interface 1, monolayer WS₂ under amorphous HfO₂", "what_changes": "its depth, and with it the local bonds and strain, and the potential of any built-in field, which in a glass is an accident of this small cell", "about": "These values are gathered from the members' own records, and the series may have further members that aren't given here. A pair of members is compared in the methods that have both. The methods disagree on it if two put it in opposite orders, each by more than any stated margin, and it's otherwise too close to tell if one is within that margin. Signs are counted likewise. A percentage is null where the mean size is within the margin. Agreement between methods doesn't show that they're right.", "quantities": [{"quantity": "the formation energy of charge 0, in eV, with atoms exchanged with their elements", "methods_and_checks": ["Plane-wave PAW DFT, with waves that fade out about a cutoff of 510 eV and end at 561, the one k-point (¼, ¼, ¼) and 0.01 eV of Gaussian smearing. The meta-GGA r²SCAN and the screened hybrid HSE06 each relaxed all the atoms, at a fixed lattice. In this stack r²SCAN has rVV10 and HSE06 has D3(BJ), and the others have no dispersion. In the model that corrects for periodic images, the sheet has its bulk crystal's permittivities over one layer's spacing, and a further 0.6 Å of vacuum, with smoothed edges, parts it from the insulator on each side. That width was fitted to the far atoms' potentials in 58 charged states of such stacks with glasses, and in five with h-BN. Each cell is a periodic stack of 200 to 350 atoms or so, and a charge's images are corrected for in a model of layered dielectrics. Each charge has the lowest form that a search found near that site with the charge kept at the defect. Where a level lies outside the stack's gap, one of its charges is only metastable, and may lie several eV over a form that gives its carrier to the bands. A layer's band edges are calculated apart, in the same functional on a k-mesh, and lined up by the potential at its inner atoms. They are the bulk material's, and lack a thin layer's confinement, though a monolayer's are those of the lone sheet. A crystal's have r²SCAN's shift from spin–orbit coupling, which nothing else has, and a glass's lie in the tails of its bands. Against 10 measured levels of dangling bonds at Si and SiC under SiO₂, HSE06 was 0.58 eV off on average (28% of the gap). That failed our check, as it did no better between like cases than predicting no change. On Si its +1/0 levels were on average 0.31 eV too low (28%), and its 0/−1 levels 0.13 eV too high (12%). On SiC those of a C adatom over a second-layer C, which may not be the measured centre, were 2.01 eV too high (62%). Against 46 measured levels of main-group defects in bulk crystals, placed in the middle of such stacks' channels, HSE06 gave a value for 43, and was 0.13 eV off on average (7% of the gap). That missed our marks, but beat predicting no change between like cases. Against 24 measured levels of transition metals placed likewise, HSE06 was 0.18 eV off on average (13% of the gap). That passed our check. Against 9 measured levels in insulators, which are less surely assigned, HSE06 gave a value for 7, and was 0.54 eV off on average (8% of the insulator's calculated gap), mostly too low. That missed our marks, but beat predicting no change between like cases. Against 36 measured valence offsets at insulators, HSE06 was 0.73 eV off on average (36% of their size), mostly too low. That missed our marks, but beat predicting no change between like cases. HSE06's isotropic hyperfine couplings were a median of 22% from 9 measured ones. That missed our marks, but beat predicting no change between like cases."], "members": [{"member": "0.3 Å into the monolayer WS₂ from interface 1, monolayer WS₂ under amorphous HfO₂ (started beside O166)", "note": "In charge −2 the atoms ended in different forms in HSE06 and r²SCAN, so part of their difference is one of structure. In HSE06's charge 0 the stack has rebonded well beyond the defect, and an atom over 5 Å away has moved by over 1 Å. Its energy and levels include that rearrangement. In HSE06's charge 0 the whole sheet has slid along the film, as only so small a cell allows. That is in its energy. In HSE06's charge +1 and 0 the added atom has displaced one of the stack's own, which leaves O166 or O128 as the interstitial. In HSE06's charge 0 the atoms that have moved or rebonded reach nearly or right across the cell, so that form may need its own periodic images. ", "HSE06": -0.67, "HISS": -0.56, "r²SCAN": -0.73}, {"member": "0.1 Å into the monolayer WS₂ from interface 1, monolayer WS₂ under amorphous HfO₂ (started beside O124)", "note": "In charge −1 the atoms ended in different forms in HSE06 and r²SCAN, so part of their difference is one of structure. In HSE06's charge −2 one of the stack's own H atoms has left its bond (O155–H191), which makes another defect. Its energy and levels include that reaction.", "HSE06": -0.7, "HISS": -0.52, "r²SCAN": -0.81}, {"member": "0.1 Å into the monolayer WS₂ from interface 1, monolayer WS₂ under amorphous HfO₂ (started beside S7)", "note": "In HSE06's charge −2 one of the stack's own H atoms has left its bond (O155–H191), which makes another defect. Its energy and levels include that reaction.", "HSE06": -0.7, "HISS": -0.52, "r²SCAN": -0.81}, {"member": "0.1 Å into the monolayer WS₂ from interface 1, monolayer WS₂ under amorphous HfO₂ (started beside O160)", "note": "In HSE06's charge −2 one of the stack's own H atoms has left its bond (O155–H191), which makes another defect. Its energy and levels include that reaction.", "HSE06": -0.7, "HISS": -0.52, "r²SCAN": -0.81}, {"member": "3.7 Å into the amorphous HfO₂ from interface 2, monolayer WS₂ over amorphous HfO₂ (started beside O159)", "note": "Its own record counts from the other face of monolayer WS₂, whose edge differs by -0.01 eV in HSE06. In HSE06 these atoms have left their sites in the clean stack, by up to 1.6 Å: in charge −2, O130. The energies and levels of such a charge include that rearrangement. In HSE06's charge 0 the added atom has displaced one of the stack's own, which leaves O130 as the interstitial. ", "HSE06": 0.65, "HISS": 0.85, "r²SCAN": 0.49}], "agreement": {"margin": 0.05, "all methods": {"on_each_member's_sign": {"agree": 5, "disagree": 0}, "on_each_pair's_order": {"agree": 4, "disagree": 0, "too_close_to_tell": 6}}, "HISS against HSE06": {"on_each_member's_sign": {"agree": 5, "disagree": 0}, "on_each_pair's_order": {"agree": 4, "disagree": 0, "too_close_to_tell": 6}, "mean_difference": 0.17, "mean_absolute_difference_as_percent_of_the_mean_size": 24.9, "mean_absolute_difference_in_changes_between_members_as_percent_of_their_mean_size": 6.6}, "r²SCAN against HSE06": {"on_each_member's_sign": {"agree": 5, "disagree": 0}, "on_each_pair's_order": {"agree": 4, "disagree": 0, "too_close_to_tell": 6}, "mean_difference": -0.11, "mean_absolute_difference_as_percent_of_the_mean_size": 16.1, "mean_absolute_difference_in_changes_between_members_as_percent_of_their_mean_size": 7.3}}}, {"quantity": "the level 0/−1, in eV over the valence edge of monolayer WS₂", "methods_and_checks": ["Plane-wave PAW DFT, with waves that fade out about a cutoff of 510 eV and end at 561, the one k-point (¼, ¼, ¼) and 0.01 eV of Gaussian smearing. The meta-GGA r²SCAN and the screened hybrid HSE06 each relaxed all the atoms, at a fixed lattice. In this stack r²SCAN has rVV10 and HSE06 has D3(BJ), and the others have no dispersion. In the model that corrects for periodic images, the sheet has its bulk crystal's permittivities over one layer's spacing, and a further 0.6 Å of vacuum, with smoothed edges, parts it from the insulator on each side. That width was fitted to the far atoms' potentials in 58 charged states of such stacks with glasses, and in five with h-BN. Each cell is a periodic stack of 200 to 350 atoms or so, and a charge's images are corrected for in a model of layered dielectrics. Each charge has the lowest form that a search found near that site with the charge kept at the defect. Where a level lies outside the stack's gap, one of its charges is only metastable, and may lie several eV over a form that gives its carrier to the bands. A layer's band edges are calculated apart, in the same functional on a k-mesh, and lined up by the potential at its inner atoms. They are the bulk material's, and lack a thin layer's confinement, though a monolayer's are those of the lone sheet. A crystal's have r²SCAN's shift from spin–orbit coupling, which nothing else has, and a glass's lie in the tails of its bands. Against 10 measured levels of dangling bonds at Si and SiC under SiO₂, HSE06 was 0.58 eV off on average (28% of the gap). That failed our check, as it did no better between like cases than predicting no change. On Si its +1/0 levels were on average 0.31 eV too low (28%), and its 0/−1 levels 0.13 eV too high (12%). On SiC those of a C adatom over a second-layer C, which may not be the measured centre, were 2.01 eV too high (62%). Against 46 measured levels of main-group defects in bulk crystals, placed in the middle of such stacks' channels, HSE06 gave a value for 43, and was 0.13 eV off on average (7% of the gap). That missed our marks, but beat predicting no change between like cases. Against 24 measured levels of transition metals placed likewise, HSE06 was 0.18 eV off on average (13% of the gap). That passed our check. Against 9 measured levels in insulators, which are less surely assigned, HSE06 gave a value for 7, and was 0.54 eV off on average (8% of the insulator's calculated gap), mostly too low. That missed our marks, but beat predicting no change between like cases. Against 36 measured valence offsets at insulators, HSE06 was 0.73 eV off on average (36% of their size), mostly too low. That missed our marks, but beat predicting no change between like cases. HSE06's isotropic hyperfine couplings were a median of 22% from 9 measured ones. That missed our marks, but beat predicting no change between like cases."], "members": [{"member": "in charge 0, 0.1 Å into the monolayer WS₂ from interface 1, monolayer WS₂ under amorphous HfO₂; in charge −1, 0.1 Å into the amorphous HfO₂ from interface 1, monolayer WS₂ under amorphous HfO₂ (started beside O160)", "note": "In HSE06 these two charges are never the lowest together. In HSE06's charge −2 one of the stack's own H atoms has left its bond (O155–H191), which makes another defect. Its energy and levels include that reaction.", "HSE06": 1.94, "HISS": 2.01, "TASK": 1.92, "r²SCAN": 1.59}, {"member": "in charge 0, 0.1 Å into the monolayer WS₂ from interface 1, monolayer WS₂ under amorphous HfO₂; in charge −1, 0.2 Å into the amorphous HfO₂ from interface 1, monolayer WS₂ under amorphous HfO₂ (started beside S7)", "note": "In HSE06 these two charges are never the lowest together. In HSE06's charge −2 one of the stack's own H atoms has left its bond (O155–H191), which makes another defect. Its energy and levels include that reaction.", "HSE06": 1.96, "HISS": 2.04, "TASK": 1.95, "r²SCAN": 1.58}, {"member": "in charge 0, 0.1 Å into the monolayer WS₂ from interface 1, monolayer WS₂ under amorphous HfO₂; in charge −1, 0.9 Å into the amorphous HfO₂ from interface 1, monolayer WS₂ under amorphous HfO₂ (started beside O124)", "note": "In HSE06 these two charges are never the lowest together. In charge −1 the atoms ended in different forms in HSE06 and r²SCAN, so part of their difference is one of structure. In HSE06's charge −2 one of the stack's own H atoms has left its bond (O155–H191), which makes another defect. Its energy and levels include that reaction.", "HSE06": 2.04, "HISS": 2.12, "TASK": 1.99, "r²SCAN": 1.56}, {"member": "in charge 0, 0.3 Å into the monolayer WS₂ from interface 1, monolayer WS₂ under amorphous HfO₂; in charge −1, 3.4 Å into the amorphous HfO₂ from interface 1, monolayer WS₂ under amorphous HfO₂ (started beside O166)", "note": "In HSE06 these two charges are never the lowest together. In charge −2 the atoms ended in different forms in HSE06 and r²SCAN, so part of their difference is one of structure. In HSE06's charge 0 the stack has rebonded well beyond the defect, and an atom over 5 Å away has moved by over 1 Å. Its energy and levels include that rearrangement. In HSE06's charge 0 the whole sheet has slid along the film, as only so small a cell allows. That is in its energy. In HSE06's charge +1 and 0 the added atom has displaced one of the stack's own, which leaves O166 or O128 as the interstitial. In HSE06's charge 0 the atoms that have moved or rebonded reach nearly or right across the cell, so that form may need its own periodic images. "}, {"member": "in charge 0, 3.7 Å into the amorphous HfO₂ from interface 2, monolayer WS₂ over amorphous HfO₂; in charge −1, 6.2 Å into the amorphous HfO₂ from interface 1, monolayer WS₂ under amorphous HfO₂ (started beside O159)", "note": "In HSE06 these two charges are never the lowest together. Its own record counts from the other face of monolayer WS₂, whose edge differs by -0.01 eV in HSE06. In HSE06 these atoms have left their sites in the clean stack, by up to 1.6 Å: in charge −2, O130. The energies and levels of such a charge include that rearrangement. In HSE06's charge 0 the added atom has displaced one of the stack's own, which leaves O130 as the interstitial. ", "HSE06": 1.46, "HISS": 1.57, "TASK": 1.04, "r²SCAN": 0.93}]}, {"quantity": "the formation energy of charge −1, in eV, with atoms exchanged with their elements and the Fermi level at the valence edge of monolayer WS₂", "methods_and_checks": ["Plane-wave PAW DFT, with waves that fade out about a cutoff of 510 eV and end at 561, the one k-point (¼, ¼, ¼) and 0.01 eV of Gaussian smearing. The meta-GGA r²SCAN and the screened hybrid HSE06 each relaxed all the atoms, at a fixed lattice. In this stack r²SCAN has rVV10 and HSE06 has D3(BJ), and the others have no dispersion. In the model that corrects for periodic images, the sheet has its bulk crystal's permittivities over one layer's spacing, and a further 0.6 Å of vacuum, with smoothed edges, parts it from the insulator on each side. That width was fitted to the far atoms' potentials in 58 charged states of such stacks with glasses, and in five with h-BN. Each cell is a periodic stack of 200 to 350 atoms or so, and a charge's images are corrected for in a model of layered dielectrics. Each charge has the lowest form that a search found near that site with the charge kept at the defect. Where a level lies outside the stack's gap, one of its charges is only metastable, and may lie several eV over a form that gives its carrier to the bands. A layer's band edges are calculated apart, in the same functional on a k-mesh, and lined up by the potential at its inner atoms. They are the bulk material's, and lack a thin layer's confinement, though a monolayer's are those of the lone sheet. A crystal's have r²SCAN's shift from spin–orbit coupling, which nothing else has, and a glass's lie in the tails of its bands. Against 10 measured levels of dangling bonds at Si and SiC under SiO₂, HSE06 was 0.58 eV off on average (28% of the gap). That failed our check, as it did no better between like cases than predicting no change. On Si its +1/0 levels were on average 0.31 eV too low (28%), and its 0/−1 levels 0.13 eV too high (12%). On SiC those of a C adatom over a second-layer C, which may not be the measured centre, were 2.01 eV too high (62%). Against 46 measured levels of main-group defects in bulk crystals, placed in the middle of such stacks' channels, HSE06 gave a value for 43, and was 0.13 eV off on average (7% of the gap). That missed our marks, but beat predicting no change between like cases. Against 24 measured levels of transition metals placed likewise, HSE06 was 0.18 eV off on average (13% of the gap). That passed our check. Against 9 measured levels in insulators, which are less surely assigned, HSE06 gave a value for 7, and was 0.54 eV off on average (8% of the insulator's calculated gap), mostly too low. That missed our marks, but beat predicting no change between like cases. Against 36 measured valence offsets at insulators, HSE06 was 0.73 eV off on average (36% of their size), mostly too low. That missed our marks, but beat predicting no change between like cases. HSE06's isotropic hyperfine couplings were a median of 22% from 9 measured ones. That missed our marks, but beat predicting no change between like cases."], "members": [{"member": "0.1 Å into the amorphous HfO₂ from interface 1, monolayer WS₂ under amorphous HfO₂ (started beside O160)", "note": "In HSE06's charge −2 one of the stack's own H atoms has left its bond (O155–H191), which makes another defect. Its energy and levels include that reaction.", "HSE06": 1.24, "HISS": 1.49}, {"member": "0.2 Å into the amorphous HfO₂ from interface 1, monolayer WS₂ under amorphous HfO₂ (started beside S7)", "note": "In HSE06's charge −2 one of the stack's own H atoms has left its bond (O155–H191), which makes another defect. Its energy and levels include that reaction.", "HSE06": 1.26, "HISS": 1.53}, {"member": "0.9 Å into the amorphous HfO₂ from interface 1, monolayer WS₂ under amorphous HfO₂ (started beside O124)", "note": "In charge −1 the atoms ended in different forms in HSE06 and r²SCAN, so part of their difference is one of structure. In HSE06's charge −2 one of the stack's own H atoms has left its bond (O155–H191), which makes another defect. Its energy and levels include that reaction.", "HSE06": 1.33, "HISS": 1.61, "r²SCAN": 0.75}, {"member": "3.4 Å into the amorphous HfO₂ from interface 1, monolayer WS₂ under amorphous HfO₂ (started beside O166)", "note": "In charge −2 the atoms ended in different forms in HSE06 and r²SCAN, so part of their difference is one of structure. In HSE06's charge 0 the stack has rebonded well beyond the defect, and an atom over 5 Å away has moved by over 1 Å. Its energy and levels include that rearrangement. In HSE06's charge 0 the whole sheet has slid along the film, as only so small a cell allows. That is in its energy. In HSE06's charge +1 and 0 the added atom has displaced one of the stack's own, which leaves O166 or O128 as the interstitial. In HSE06's charge 0 the atoms that have moved or rebonded reach nearly or right across the cell, so that form may need its own periodic images. "}, {"member": "6.2 Å into the amorphous HfO₂ from interface 1, monolayer WS₂ under amorphous HfO₂ (started beside O159)", "note": "Its own record counts from the other face of monolayer WS₂, whose edge differs by -0.01 eV in HSE06. In HSE06 these atoms have left their sites in the clean stack, by up to 1.6 Å: in charge −2, O130. The energies and levels of such a charge include that rearrangement. In HSE06's charge 0 the added atom has displaced one of the stack's own, which leaves O130 as the interstitial. ", "HSE06": 2.11, "HISS": 2.42, "r²SCAN": 1.41}]}, {"quantity": "the level 0/−2, in eV over the valence edge of monolayer WS₂", "methods_and_checks": ["Plane-wave PAW DFT, with waves that fade out about a cutoff of 510 eV and end at 561, the one k-point (¼, ¼, ¼) and 0.01 eV of Gaussian smearing. The meta-GGA r²SCAN and the screened hybrid HSE06 each relaxed all the atoms, at a fixed lattice. In this stack r²SCAN has rVV10 and HSE06 has D3(BJ), and the others have no dispersion. In the model that corrects for periodic images, the sheet has its bulk crystal's permittivities over one layer's spacing, and a further 0.6 Å of vacuum, with smoothed edges, parts it from the insulator on each side. That width was fitted to the far atoms' potentials in 58 charged states of such stacks with glasses, and in five with h-BN. Each cell is a periodic stack of 200 to 350 atoms or so, and a charge's images are corrected for in a model of layered dielectrics. Each charge has the lowest form that a search found near that site with the charge kept at the defect. Where a level lies outside the stack's gap, one of its charges is only metastable, and may lie several eV over a form that gives its carrier to the bands. A layer's band edges are calculated apart, in the same functional on a k-mesh, and lined up by the potential at its inner atoms. They are the bulk material's, and lack a thin layer's confinement, though a monolayer's are those of the lone sheet. A crystal's have r²SCAN's shift from spin–orbit coupling, which nothing else has, and a glass's lie in the tails of its bands. Against 10 measured levels of dangling bonds at Si and SiC under SiO₂, HSE06 was 0.58 eV off on average (28% of the gap). That failed our check, as it did no better between like cases than predicting no change. On Si its +1/0 levels were on average 0.31 eV too low (28%), and its 0/−1 levels 0.13 eV too high (12%). On SiC those of a C adatom over a second-layer C, which may not be the measured centre, were 2.01 eV too high (62%). Against 46 measured levels of main-group defects in bulk crystals, placed in the middle of such stacks' channels, HSE06 gave a value for 43, and was 0.13 eV off on average (7% of the gap). That missed our marks, but beat predicting no change between like cases. Against 24 measured levels of transition metals placed likewise, HSE06 was 0.18 eV off on average (13% of the gap). That passed our check. Against 9 measured levels in insulators, which are less surely assigned, HSE06 gave a value for 7, and was 0.54 eV off on average (8% of the insulator's calculated gap), mostly too low. That missed our marks, but beat predicting no change between like cases. Against 36 measured valence offsets at insulators, HSE06 was 0.73 eV off on average (36% of their size), mostly too low. That missed our marks, but beat predicting no change between like cases. HSE06's isotropic hyperfine couplings were a median of 22% from 9 measured ones. That missed our marks, but beat predicting no change between like cases."], "members": [{"member": "in charge 0, 0.1 Å into the monolayer WS₂ from interface 1, monolayer WS₂ under amorphous HfO₂; in charge −2, 0.8 Å into the amorphous HfO₂ from interface 1, monolayer WS₂ under amorphous HfO₂ (started beside O160)", "note": "In HSE06's charge −2 one of the stack's own H atoms has left its bond (O155–H191), which makes another defect. Its energy and levels include that reaction.", "HSE06": 1.12, "HISS": 1.2, "TASK": 1.11, "r²SCAN": 0.79}, {"member": "in charge 0, 0.1 Å into the monolayer WS₂ from interface 1, monolayer WS₂ under amorphous HfO₂; in charge −2, 0.9 Å into the amorphous HfO₂ from interface 1, monolayer WS₂ under amorphous HfO₂ (started beside O124)", "note": "In charge −1 the atoms ended in different forms in HSE06 and r²SCAN, so part of their difference is one of structure. In HSE06's charge −2 one of the stack's own H atoms has left its bond (O155–H191), which makes another defect. Its energy and levels include that reaction.", "HSE06": 1.07, "HISS": 1.15, "TASK": 1.05, "r²SCAN": 0.73}, {"member": "in charge 0, 0.1 Å into the monolayer WS₂ from interface 1, monolayer WS₂ under amorphous HfO₂; in charge −2, 0.9 Å into the amorphous HfO₂ from interface 1, monolayer WS₂ under amorphous HfO₂ (started beside S7)", "note": "In HSE06's charge −2 one of the stack's own H atoms has left its bond (O155–H191), which makes another defect. Its energy and levels include that reaction.", "HSE06": 1.07, "HISS": 1.15, "TASK": 1.05, "r²SCAN": 0.73}, {"member": "in charge 0, 0.3 Å into the monolayer WS₂ from interface 1, monolayer WS₂ under amorphous HfO₂; in charge −2, 3.4 Å into the amorphous HfO₂ from interface 1, monolayer WS₂ under amorphous HfO₂ (started beside O166)", "note": "In charge −2 the atoms ended in different forms in HSE06 and r²SCAN, so part of their difference is one of structure. In HSE06's charge 0 the stack has rebonded well beyond the defect, and an atom over 5 Å away has moved by over 1 Å. Its energy and levels include that rearrangement. In HSE06's charge 0 the whole sheet has slid along the film, as only so small a cell allows. That is in its energy. In HSE06's charge +1 and 0 the added atom has displaced one of the stack's own, which leaves O166 or O128 as the interstitial. In HSE06's charge 0 the atoms that have moved or rebonded reach nearly or right across the cell, so that form may need its own periodic images. ", "HSE06": 1.34, "HISS": 1.45, "TASK": 1.21, "r²SCAN": 0.94}, {"member": "in charge 0, 3.7 Å into the amorphous HfO₂ from interface 2, monolayer WS₂ over amorphous HfO₂; in charge −2, 6.2 Å into the amorphous HfO₂ from interface 1, monolayer WS₂ under amorphous HfO₂ (started beside O159)", "note": "Its own record counts from the other face of monolayer WS₂, whose edge differs by -0.01 eV in HSE06. In HSE06 these atoms have left their sites in the clean stack, by up to 1.6 Å: in charge −2, O130. The energies and levels of such a charge include that rearrangement. In HSE06's charge 0 the added atom has displaced one of the stack's own, which leaves O130 as the interstitial. ", "HISS": 0.86, "r²SCAN": 0.4}]}, {"quantity": "the level −1/−2, in eV over the valence edge of monolayer WS₂", "methods_and_checks": ["Plane-wave PAW DFT, with waves that fade out about a cutoff of 510 eV and end at 561, the one k-point (¼, ¼, ¼) and 0.01 eV of Gaussian smearing. The meta-GGA r²SCAN and the screened hybrid HSE06 each relaxed all the atoms, at a fixed lattice. In this stack r²SCAN has rVV10 and HSE06 has D3(BJ), and the others have no dispersion. In the model that corrects for periodic images, the sheet has its bulk crystal's permittivities over one layer's spacing, and a further 0.6 Å of vacuum, with smoothed edges, parts it from the insulator on each side. That width was fitted to the far atoms' potentials in 58 charged states of such stacks with glasses, and in five with h-BN. Each cell is a periodic stack of 200 to 350 atoms or so, and a charge's images are corrected for in a model of layered dielectrics. Each charge has the lowest form that a search found near that site with the charge kept at the defect. Where a level lies outside the stack's gap, one of its charges is only metastable, and may lie several eV over a form that gives its carrier to the bands. A layer's band edges are calculated apart, in the same functional on a k-mesh, and lined up by the potential at its inner atoms. They are the bulk material's, and lack a thin layer's confinement, though a monolayer's are those of the lone sheet. A crystal's have r²SCAN's shift from spin–orbit coupling, which nothing else has, and a glass's lie in the tails of its bands. Against 10 measured levels of dangling bonds at Si and SiC under SiO₂, HSE06 was 0.58 eV off on average (28% of the gap). That failed our check, as it did no better between like cases than predicting no change. On Si its +1/0 levels were on average 0.31 eV too low (28%), and its 0/−1 levels 0.13 eV too high (12%). On SiC those of a C adatom over a second-layer C, which may not be the measured centre, were 2.01 eV too high (62%). Against 46 measured levels of main-group defects in bulk crystals, placed in the middle of such stacks' channels, HSE06 gave a value for 43, and was 0.13 eV off on average (7% of the gap). That missed our marks, but beat predicting no change between like cases. Against 24 measured levels of transition metals placed likewise, HSE06 was 0.18 eV off on average (13% of the gap). That passed our check. Against 9 measured levels in insulators, which are less surely assigned, HSE06 gave a value for 7, and was 0.54 eV off on average (8% of the insulator's calculated gap), mostly too low. That missed our marks, but beat predicting no change between like cases. Against 36 measured valence offsets at insulators, HSE06 was 0.73 eV off on average (36% of their size), mostly too low. That missed our marks, but beat predicting no change between like cases. HSE06's isotropic hyperfine couplings were a median of 22% from 9 measured ones. That missed our marks, but beat predicting no change between like cases."], "members": [{"member": "in charge −1, 0.1 Å into the amorphous HfO₂ from interface 1, monolayer WS₂ under amorphous HfO₂; in charge −2, 0.8 Å into the amorphous HfO₂ from interface 1, monolayer WS₂ under amorphous HfO₂ (started beside O160)", "note": "In HSE06 these two charges are never the lowest together. In HSE06's charge −2 one of the stack's own H atoms has left its bond (O155–H191), which makes another defect. Its energy and levels include that reaction.", "HSE06": 0.3, "TASK": 0.29, "r²SCAN": 0.0}, {"member": "in charge −1, 0.2 Å into the amorphous HfO₂ from interface 1, monolayer WS₂ under amorphous HfO₂; in charge −2, 0.9 Å into the amorphous HfO₂ from interface 1, monolayer WS₂ under amorphous HfO₂ (started beside S7)", "note": "In HSE06 these two charges are never the lowest together. In HSE06's charge −2 one of the stack's own H atoms has left its bond (O155–H191), which makes another defect. Its energy and levels include that reaction.", "HSE06": 0.18, "HISS": 0.25, "TASK": 0.15, "r²SCAN": -0.12}, {"member": "in charge −1, 0.9 Å into the amorphous HfO₂ from interface 1, monolayer WS₂ under amorphous HfO₂; in charge −2, 0.9 Å into the amorphous HfO₂ from interface 1, monolayer WS₂ under amorphous HfO₂ (started beside O124)", "note": "In HSE06 these two charges are never the lowest together. In charge −1 the atoms ended in different forms in HSE06 and r²SCAN, so part of their difference is one of structure. In HSE06's charge −2 one of the stack's own H atoms has left its bond (O155–H191), which makes another defect. Its energy and levels include that reaction.", "HSE06": 0.09, "HISS": 0.17, "TASK": 0.11, "r²SCAN": -0.1}, {"member": "in charge −1, 3.4 Å into the amorphous HfO₂ from interface 1, monolayer WS₂ under amorphous HfO₂; in charge −2, 3.4 Å into the amorphous HfO₂ from interface 1, monolayer WS₂ under amorphous HfO₂ (started beside O166)", "note": "In HSE06 these two charges are never the lowest together. In charge −2 the atoms ended in different forms in HSE06 and r²SCAN, so part of their difference is one of structure. In HSE06's charge 0 the stack has rebonded well beyond the defect, and an atom over 5 Å away has moved by over 1 Å. Its energy and levels include that rearrangement. In HSE06's charge 0 the whole sheet has slid along the film, as only so small a cell allows. That is in its energy. In HSE06's charge +1 and 0 the added atom has displaced one of the stack's own, which leaves O166 or O128 as the interstitial. In HSE06's charge 0 the atoms that have moved or rebonded reach nearly or right across the cell, so that form may need its own periodic images. ", "TASK": 0.03, "r²SCAN": 0.02}, {"member": "in charge −1, 6.2 Å into the amorphous HfO₂ from interface 1, monolayer WS₂ under amorphous HfO₂; in charge −2, 6.2 Å into the amorphous HfO₂ from interface 1, monolayer WS₂ under amorphous HfO₂ (started beside O159)", "note": "In HSE06 these two charges are never the lowest together. Its own record counts from the other face of monolayer WS₂, whose edge differs by -0.01 eV in HSE06. In HSE06 these atoms have left their sites in the clean stack, by up to 1.6 Å: in charge −2, O130. The energies and levels of such a charge include that rearrangement. In HSE06's charge 0 the added atom has displaced one of the stack's own, which leaves O130 as the interstitial. ", "HSE06": 0.09, "HISS": 0.15, "r²SCAN": -0.12}]}, {"quantity": "the formation energy of charge −2, in eV, with atoms exchanged with their elements and the Fermi level at the valence edge of monolayer WS₂", "methods_and_checks": ["Plane-wave PAW DFT, with waves that fade out about a cutoff of 510 eV and end at 561, the one k-point (¼, ¼, ¼) and 0.01 eV of Gaussian smearing. The meta-GGA r²SCAN and the screened hybrid HSE06 each relaxed all the atoms, at a fixed lattice. In this stack r²SCAN has rVV10 and HSE06 has D3(BJ), and the others have no dispersion. In the model that corrects for periodic images, the sheet has its bulk crystal's permittivities over one layer's spacing, and a further 0.6 Å of vacuum, with smoothed edges, parts it from the insulator on each side. That width was fitted to the far atoms' potentials in 58 charged states of such stacks with glasses, and in five with h-BN. Each cell is a periodic stack of 200 to 350 atoms or so, and a charge's images are corrected for in a model of layered dielectrics. Each charge has the lowest form that a search found near that site with the charge kept at the defect. Where a level lies outside the stack's gap, one of its charges is only metastable, and may lie several eV over a form that gives its carrier to the bands. A layer's band edges are calculated apart, in the same functional on a k-mesh, and lined up by the potential at its inner atoms. They are the bulk material's, and lack a thin layer's confinement, though a monolayer's are those of the lone sheet. A crystal's have r²SCAN's shift from spin–orbit coupling, which nothing else has, and a glass's lie in the tails of its bands. Against 10 measured levels of dangling bonds at Si and SiC under SiO₂, HSE06 was 0.58 eV off on average (28% of the gap). That failed our check, as it did no better between like cases than predicting no change. On Si its +1/0 levels were on average 0.31 eV too low (28%), and its 0/−1 levels 0.13 eV too high (12%). On SiC those of a C adatom over a second-layer C, which may not be the measured centre, were 2.01 eV too high (62%). Against 46 measured levels of main-group defects in bulk crystals, placed in the middle of such stacks' channels, HSE06 gave a value for 43, and was 0.13 eV off on average (7% of the gap). That missed our marks, but beat predicting no change between like cases. Against 24 measured levels of transition metals placed likewise, HSE06 was 0.18 eV off on average (13% of the gap). That passed our check. Against 9 measured levels in insulators, which are less surely assigned, HSE06 gave a value for 7, and was 0.54 eV off on average (8% of the insulator's calculated gap), mostly too low. That missed our marks, but beat predicting no change between like cases. Against 36 measured valence offsets at insulators, HSE06 was 0.73 eV off on average (36% of their size), mostly too low. That missed our marks, but beat predicting no change between like cases. HSE06's isotropic hyperfine couplings were a median of 22% from 9 measured ones. That missed our marks, but beat predicting no change between like cases."], "members": [{"member": "0.8 Å into the amorphous HfO₂ from interface 1, monolayer WS₂ under amorphous HfO₂ (started beside O160)", "note": "In HSE06's charge −2 one of the stack's own H atoms has left its bond (O155–H191), which makes another defect. Its energy and levels include that reaction.", "HSE06": 1.54, "HISS": 1.88}, {"member": "0.9 Å into the amorphous HfO₂ from interface 1, monolayer WS₂ under amorphous HfO₂ (started beside O124)", "note": "In charge −1 the atoms ended in different forms in HSE06 and r²SCAN, so part of their difference is one of structure. In HSE06's charge −2 one of the stack's own H atoms has left its bond (O155–H191), which makes another defect. Its energy and levels include that reaction.", "HSE06": 1.43, "HISS": 1.77, "r²SCAN": 0.65}, {"member": "0.9 Å into the amorphous HfO₂ from interface 1, monolayer WS₂ under amorphous HfO₂ (started beside S7)", "note": "In HSE06's charge −2 one of the stack's own H atoms has left its bond (O155–H191), which makes another defect. Its energy and levels include that reaction.", "HSE06": 1.43, "r²SCAN": 0.65}, {"member": "3.4 Å into the amorphous HfO₂ from interface 1, monolayer WS₂ under amorphous HfO₂ (started beside O166)", "note": "In charge −2 the atoms ended in different forms in HSE06 and r²SCAN, so part of their difference is one of structure. In HSE06's charge 0 the stack has rebonded well beyond the defect, and an atom over 5 Å away has moved by over 1 Å. Its energy and levels include that rearrangement. In HSE06's charge 0 the whole sheet has slid along the film, as only so small a cell allows. That is in its energy. In HSE06's charge +1 and 0 the added atom has displaced one of the stack's own, which leaves O166 or O128 as the interstitial. In HSE06's charge 0 the atoms that have moved or rebonded reach nearly or right across the cell, so that form may need its own periodic images. ", "HSE06": 2.02, "r²SCAN": 1.15}, {"member": "6.2 Å into the amorphous HfO₂ from interface 1, monolayer WS₂ under amorphous HfO₂ (started beside O159)", "note": "Its own record counts from the other face of monolayer WS₂, whose edge differs by -0.01 eV in HSE06. In HSE06 these atoms have left their sites in the clean stack, by up to 1.6 Å: in charge −2, O130. The energies and levels of such a charge include that rearrangement. In HSE06's charge 0 the added atom has displaced one of the stack's own, which leaves O130 as the interstitial. ", "HSE06": 2.2, "HISS": 2.58, "r²SCAN": 1.29}]}]}